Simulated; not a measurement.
{"formula": "YScW2C3", "space_group": "Cm", "property": "optical response and colour of a metal", "method": {"name": "r²SCAN", "program": "dft", "known_error": "In our tests on 21 metals, its reflectance near 633 nm missed the measured one by 4 percentage points in the median, but by 19 to 28 in copper, TiN and AuAl₂, and in an earlier test by 38 in VN."}, "notes": ["The spectrum is that of independent particles, without local fields or spin–orbit coupling. The free electrons' damping isn't calculated, but taken as 0.1 eV. The transitions between bands are smeared by 0.1 eV, and their lifetimes, which would smooth peaks and dips, are left out.", "A reflectance is a flat surface's at normal incidence, and the colour is that of its mirror reflection in daylight. They and ε are means over polarisations. The film is free-standing and has that mean ε, and the sunlight is AM1.5G. The sphere is far smaller than the wavelength, and a value for a range is a mean over photon energy.", "The lowest plasmon is taken as the first energy at which ε₁ rises through zero with an ε₂ under 2, or under 5 if that zero is sharp. The strongest peak of energy loss can lie far higher. Over 8 eV ε₁ often grazes zero, so the plasmon can be many eV wide, and another zero could have counted. Its energy hasn't been tested against measurement."], "values": {"unscreened_plasma_energy_of_free_electrons_eV": 3.11, "least_unscreened_plasma_energy_over_polarisations_eV": 2.41, "polarisation_of_plasmon_and_onset": "in the direction in which the crystal conducts best", "lowest_plasmon_eV": 19.8, "interband_onset_eV": null, "reflectance_percent": {"450 nm": 36, "550 nm": 44, "633 nm": 48, "650 nm": 49}, "permittivity_at_633_nm": {"ε1": -0.46, "ε2": 14}, "interband_ε2": {"0.5 eV": 47, "0.75 eV": 41, "1 eV": 37, "1.25 eV": 29, "1.5 eV": 23, "2 eV": 14, "3 eV": 10, "5 eV": 8.5}, "plasmonic_quality_−ε1/ε2_at_633_nm": 0.03, "colour_CIELAB": {"L*": 72, "a*": 2, "b*": 9, "C*": 9}, "sunlight_absorbed_by_an_opaque_piece_percent": 48, "daylight_through_a_10_nm_film_percent": 36, "width_of_hyperbolic_range_eV": 0.0, "absorption_of_a_small_sphere_in_water_um2_per_um3": {"400 to 700 nm": 18, "700 to 1350 nm": 6.0}, "mean_interband_ε2_from_800_to_2500_nm": 35}, "structure": {"cell": {"a": 11.491, "b": 3.259, "c": 5.593, "beta": 111.18}, "sites": [["Y", "2a", 0, 0, 0], ["Sc", "2a", 0.2239, 0, 0.6554], ["W", "2a", 0.4524, 0, 0.4902], ["W", "2a", 0.7613, 0, 0.1447], ["C", "2a", 0.357, 0, 0.0789], ["C", "2a", 0.6106, 0, 0.8065], ["C", "2a", 0.8522, 0, 0.5559]], "relaxed_in": "r²SCAN", "starting_structure": "a calculated one from the Open Quantum Materials Database"}, "ground_state": {"method": "r²SCAN", "program": "dft", "energy_above_hull_meV_per_atom": 25, "magnetic_order": "none"}, "notes_on_the_results": {"notes": ["The free electrons' plasma energy is 3.11 eV (3.5 at 46° from a, 3.3 along b and 2.4 at 25° from c). The plasmon is given for light polarised in the direction in which the crystal conducts best. That polarisation's ε₁ first rises through zero at 0.54 eV, but with an ε₂ of 69 that is too damped to count as a plasmon. The lowest zero that is sharp, or has little loss, is the plasmon at 19.80 eV.", "For light polarised in the direction in which the crystal conducts best, the ε₂ of the transitions between bands is already over 1 at 0.3 eV, the lowest energy that is looked at, so no onset is given. A clear window, in which it stays under 1 just above the plasmon, is looked for only where the plasmon lies under 5 eV.", "At 633 nm, by axis, ε is −4.6 + 17i at 39° from c, 0.93 + 13i at 17° from a and 2.3 + 13i along b. Depending on the polarisation, the reflectance runs from 44 to 57%, a contrast of 13 points.", "The absorption of a small sphere of it in water has no strong, clear peak between 0.5 and 5 eV, but rises to 48 μm² per μm³ by 5 eV. The sphere's plasmon needs ε₁ near −3.5 and a small ε₂.", "From 5.80 eV to 8 eV, the highest that is looked at, ε₁ is negative for one polarisation and positive for another, and that is the widest of several such stretches. But to count as hyperbolic it has to be larger in size than ε₂ in both, and no such range is 0.05 eV wide. Within that stretch it comes nearest at 6.39 eV, where ε is −2.0 + 7.6i along b and 2.1 + 8.0i at 17° from c."]}, "run_times": {"this_property": ["r²SCAN single point with independent-particle optics (7 atoms, 648 k-points, 324-point k-mesh for the optics, 83 bands, k·p interpolation between the k-points): 81 s on 4 vCPUs (AMD EPYC)."]}}